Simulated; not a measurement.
{"material": "amorphous SiO₂/largely crystalline HfO₂ with an oxide layer of 75% La and 25% Nb", "family": "dipole layers between amorphous silica and largely crystalline hafnia", "design": {"dopant": "Nb", "codopant": "La", "share": 75}, "added_cations_1e14_per_cm2": {"La": 5.44, "Nb": 1.81}, "method": "Learned potentials made this structure. NEP89 quenched the two films, and PET-MAD relaxed them, and then, with every mass set to 25 u, melted the middle of the stack at 5000 K, held it at 3200 K for 4.5 ps, cooled it to 1400 K in 9 ps and then to 100 K, and relaxed it. r²SCAN at 500 eV (PAW, Γ point, dipole correction) then relaxed it for up to 12 steps, towards 0.12 eV/Å. Atoms tagged 0 stayed where the potentials put them, and those tagged 2 moved as one body. The undoped stacks' and crystalline oxides' values were calculated beforehand in the DFT code, with the same PAW files. A threshold shift is the vacuum step of a blank, which is the same stack with a layer of HfO₂, less this stack's.", "check_against_measurements": "This method missed its check: for six elements, differences between mean shifts were 0.32 V off, where 0.25 was allowed and predicting no change gives 0.44. That supports a large change's direction, and not its size. The other quantities are unchecked. No measured shift was compared for Nb.", "limits": "There is no silicon channel, gate metal or fixed charge, and the layer was put at the interface by hand. The potentials have no explicit long-range electrostatics. PET-MAD's energies favour large dipoles more than r²SCAN's do, so it probably exaggerates differences between layers. The slab's free faces can set its gap. The melt's height is fixed by an assumed volume for each oxide, which the added thickness mostly repeats.", "note": "This is one small glass. Its step scatters from glass to glass by 0.6 to 1.2 V, depending on the layer, so only the mean of many is a prediction. A state's shares are as the DFT code divides it among the atoms, and another division would give other shares.", "zero_of_the_shifts": "The blank only adds HfO₂ to HfO₂, which should shift nothing, yet its vacuum step lies 0.26 ± 0.05 V from that of the stack with no layer, for an unknown cause. So the zero of these shifts is unsure by about that much, and those from the blank were mostly more negative than the measured ones.", "threshold_shift_of_all_cells_V": {"mean": -0.548, "standard_error": 0.065, "cells": 128, "mean_from_the_stack_with_no_layer": -0.283}, "r2SCAN": {"vacuum_step_hafnia_less_silica_eV": -0.304, "slab_gap_eV": 3.543, "highest_filled_state_shares": {"O": 0.94, "Si": 0.0, "Hf": 0.05, "Nb": 0.0, "La": 0.01}, "lowest_empty_state_shares": {"O": 0.32, "Si": 0.01, "Hf": 0.04, "Nb": 0.61, "La": 0.03}, "threshold_shift_V": -0.991, "largest_force_left_eV_per_angstrom": 0.073, "dopants": {"La": {"effective_coordination_number": 5.92, "oxygen_bond_angstrom": 2.451, "share_of_its_oxygens_on_Si": 0.36, "share_of_its_oxygens_on_Hf": 0.5}, "Nb": {"effective_coordination_number": 5.36, "oxygen_bond_angstrom": 1.978, "share_of_its_oxygens_on_Si": 0.17, "share_of_its_oxygens_on_Hf": 0.5}}, "Si_O_Si_bridges": 44, "oxygens_on_one_Si": 8, "O_O_bonds": 0}, "structure_from_the_learned_potentials": {"cell_angstrom": [10.5, 10.5, 30.0], "elements": "O O Si O O O O Si O O O Si O O O Si O Si Si O O O O O O O Si O Si Si O O O Si O O Si O Si O Si O O O O Si O O Si O Si O O O O Si O O Si O O Si Si O O Si Si O Si Si O O O O Hf O O O O O O O O O Hf Hf O Hf Hf O O Hf O Hf O O O Hf O Hf Hf O O O O O O Hf Hf O O O Hf Hf O O Hf O Hf O O Hf O O O Hf O O O O Hf Hf O Hf O O O Hf O O O O Hf Hf Nb O O O La O O O La O O O La O O La Nb O La O O La", "tags": "1000100110000110010010110010011010101111100110011111001110000100111100112212111222122212111221121121212122212211121212112222122111122211211121211111111111111111111111", "positions_angstrom": [[6.495, 10.012, 9.636], [10.329, 9.98, 5.675], [3.38, 1.358, 6.378], [6.757, 5.049, 8.572], [0.709, 9.4, 10.284], [6.169, 8.656, 5.875], [4.841, 9.188, 8.057], [3.967, 8.818, 12.178], [5.215, 5.78, 10.567], [3.032, 5.545, 5.45], [8.821, 7.913, 5.751], [7.364, 7.682, 6.418], [7.902, 3.769, 6.603], [8.243, 8.637, 14.815], [1.944, 2.522, 9.764], [0.332, 0.782, 6.493], [10.494, 8.426, 7.783], [3.586, 2.327, 9.376], [10.331, 9.633, 8.872], [9.469, 2.91, 8.599], [10.188, 3.065, 11.165], [4.723, 3.605, 9.199], [7.085, 7.701, 10.657], [4.355, 1.034, 10.1], [10.488, 4.592, 6.895], [1.016, 7.548, 5.484], [0.339, 3.169, 9.7], [3.54, 8.05, 6.112], [9.413, 3.357, 7.038], [6.117, 6.736, 11.534], [2.118, 0.906, 14.845], [0.295, 0.471, 8.097], [0.032, 2.145, 13.596], [10.304, 8.426, 6.153], [2.37, 8.412, 12.221], [1.853, 0.997, 6.058], [1.04, 9.361, 11.904], [4.98, 7.474, 12.5], [9.773, 3.277, 12.727], [9.775, 4.618, 16.094], [1.564, 1.557, 13.438], [9.912, 2.078, 6.171], [6.963, 6.157, 6.115], [6.848, 3.714, 10.799], [0.782, 4.707, 9.362], [3.625, 4.202, 6.216], [1.872, 6.428, 7.615], [4.411, 9.835, 13.322], [7.452, 8.715, 9.402], [4.237, 9.056, 10.601], [5.884, 4.509, 9.788], [1.451, 0.377, 12.317], [3.558, 1.579, 7.985], [3.666, 2.724, 5.526], [10.196, 4.739, 13.298], [4.888, 10.054, 9.511], [5.526, 3.49, 13.099], [4.324, 0.111, 5.911], [2.386, 6.914, 6.132], [5.187, 4.408, 6.583], [7.48, 7.823, 8.018], [9.839, 8.558, 14.475], [4.714, 9.126, 6.456], [2.556, 3.998, 7.439], [10.359, 8.8, 12.904], [0.016, 5.298, 14.791], [6.855, 4.018, 12.401], [2.649, 2.699, 13.104], [6.7, 4.818, 6.96], [1.29, 4.928, 7.851], [10.167, 6.924, 14.826], [8.85, 9.508, 9.474], [6.476, 5.779, 24.486], [1.226, 8.533, 22.725], [2.763, 3.376, 18.901], [1.217, 5.805, 22.534], [2.618, 9.309, 17.001], [3.426, 4.929, 17.707], [9.995, 7.167, 20.642], [4.729, 8.535, 22.714], [4.728, 0.56, 22.528], [6.476, 0.529, 24.481], [6.648, 8.607, 17.213], [2.973, 5.78, 24.48], [9.978, 9.653, 23.023], [8.224, 1.816, 24.118], [2.985, 4.911, 20.582], [8.224, 7.065, 24.116], [1.029, 1.0, 20.483], [0.921, 4.943, 18.545], [9.938, 4.703, 20.928], [4.726, 1.818, 24.112], [4.724, 3.284, 22.723], [4.736, 1.092, 20.432], [6.547, 4.604, 20.809], [9.975, 8.218, 24.55], [6.936, 5.693, 12.498], [8.3, 0.832, 20.415], [6.473, 8.22, 24.537], [4.945, 5.938, 20.292], [4.725, 7.07, 24.107], [8.386, 9.991, 18.832], [6.473, 2.97, 24.547], [4.722, 2.801, 19.116], [1.221, 3.281, 22.722], [9.972, 5.776, 24.486], [8.231, 8.53, 22.725], [10.03, 8.617, 19.235], [9.971, 4.4, 23.016], [9.972, 2.968, 24.543], [6.461, 7.162, 20.733], [10.287, 7.738, 17.47], [8.278, 5.975, 20.445], [2.972, 4.401, 23.016], [9.838, 1.922, 20.874], [2.979, 8.219, 24.537], [3.02, 9.134, 19.05], [9.979, 0.527, 24.494], [9.947, 3.384, 17.959], [1.71, 7.573, 19.389], [2.973, 2.969, 24.542], [2.978, 9.652, 23.012], [8.231, 0.554, 22.538], [4.726, 5.805, 22.53], [1.041, 10.241, 18.772], [1.224, 1.816, 24.114], [2.98, 0.528, 24.479], [4.204, 3.778, 15.376], [4.46, 7.664, 19.244], [6.558, 9.936, 20.876], [6.709, 3.444, 18.947], [6.475, 4.401, 23.017], [8.222, 3.276, 22.723], [1.222, 7.067, 24.114], [8.343, 2.194, 18.492], [2.865, 2.01, 20.529], [8.223, 5.804, 22.534], [1.035, 5.844, 20.391], [5.81, 5.389, 18.522], [2.923, 9.976, 20.856], [1.221, 0.558, 22.534], [4.811, 10.245, 18.948], [6.482, 9.653, 23.012], [6.396, 8.683, 19.269], [1.498, 0.481, 16.677], [0.006, 9.658, 15.473], [2.637, 1.718, 17.382], [8.169, 7.5, 19.049], [3.455, 4.989, 13.671], [1.592, 5.205, 15.023], [8.171, 3.23, 12.947], [6.379, 6.064, 15.741], [8.325, 6.601, 16.884], [8.463, 4.773, 18.694], [3.918, 6.538, 15.523], [0.893, 2.551, 19.052], [4.698, 1.619, 14.449], [6.312, 3.476, 16.92], [10.399, 1.586, 16.788], [8.231, 0.126, 16.499], [5.109, 4.932, 16.607], [6.61, 1.958, 20.446], [1.932, 6.692, 16.933], [10.026, 9.898, 20.906], [6.232, 0.3, 15.417], [5.613, 8.408, 15.191]]}, "structure_after_r2SCAN": {"cell_angstrom": [10.5, 10.5, 30.0], "elements": "O O Si O O O O Si O O O Si O O O Si O Si Si O O O O O O O Si O Si Si O O O Si O O Si O Si O Si O O O O Si O O Si O Si O O O O Si O O Si O O Si Si O O Si Si O Si Si O O O O Hf O O O O O O O O O Hf Hf O Hf Hf O O Hf O Hf O O O Hf O Hf Hf O O O O O O Hf Hf O O O Hf Hf O O Hf O Hf O O Hf O O O Hf O O O O Hf Hf O Hf O O O Hf O O O O Hf Hf Nb O O O La O O O La O O O La O O La Nb O La O O La", "tags": "1000100110000110010010110010011010101111100110011111001110000100111100112212111222122212111221121121212122212211121212112222122111122211211121211111111111111111111111", "positions_angstrom": [[6.55, 10.073, 9.54], [10.329, 9.98, 5.675], [3.38, 1.358, 6.378], [6.757, 5.049, 8.572], [0.86, 9.419, 10.134], [6.169, 8.656, 5.875], [4.841, 9.188, 8.057], [4.085, 8.873, 12.132], [5.253, 5.749, 10.587], [3.032, 5.545, 5.45], [8.821, 7.913, 5.751], [7.364, 7.682, 6.418], [7.902, 3.769, 6.603], [8.449, 8.95, 14.516], [1.959, 2.527, 9.727], [0.332, 0.782, 6.493], [10.494, 8.426, 7.783], [3.595, 2.318, 9.382], [10.331, 9.633, 8.872], [9.469, 2.91, 8.599], [10.173, 2.999, 11.082], [4.723, 3.605, 9.199], [7.106, 7.743, 10.624], [4.383, 1.032, 10.082], [10.488, 4.592, 6.895], [1.016, 7.548, 5.484], [0.356, 3.153, 9.66], [3.54, 8.05, 6.112], [9.413, 3.357, 7.038], [6.188, 6.745, 11.491], [2.424, 1.019, 14.466], [0.295, 0.471, 8.097], [0.239, 2.221, 13.468], [10.304, 8.426, 6.153], [2.48, 8.533, 12.165], [1.853, 0.997, 6.058], [1.212, 9.506, 11.728], [5.048, 7.476, 12.442], [9.909, 3.331, 12.644], [10.172, 4.79, 15.75], [1.788, 1.718, 13.137], [9.912, 2.078, 6.171], [6.963, 6.157, 6.115], [6.868, 3.677, 10.821], [0.788, 4.702, 9.355], [3.625, 4.202, 6.216], [1.872, 6.428, 7.615], [4.604, 9.902, 13.207], [7.474, 8.744, 9.383], [4.354, 9.028, 10.547], [5.914, 4.47, 9.802], [1.636, 0.546, 12.01], [3.558, 1.579, 7.985], [3.666, 2.724, 5.526], [10.4, 4.831, 13.008], [4.936, 10.075, 9.486], [5.679, 3.628, 13.193], [4.324, 0.111, 5.911], [2.386, 6.914, 6.132], [5.187, 4.408, 6.583], [7.48, 7.823, 8.018], [10.018, 8.756, 14.182], [4.714, 9.126, 6.456], [2.556, 3.998, 7.439], [10.453, 9.016, 12.621], [0.252, 5.551, 14.419], [6.989, 4.067, 12.413], [2.746, 2.955, 12.772], [6.7, 4.818, 6.96], [1.29, 4.928, 7.851], [10.185, 7.096, 14.433], [8.89, 9.487, 9.526], [6.848, 6.032, 24.014], [1.598, 8.786, 22.253], [3.163, 3.667, 18.596], [1.59, 6.058, 22.062], [2.972, 9.399, 16.587], [4.021, 5.447, 17.783], [10.352, 7.375, 20.236], [5.102, 8.788, 22.241], [5.1, 0.813, 22.056], [6.848, 0.782, 24.009], [6.961, 8.716, 16.882], [3.346, 6.033, 24.007], [10.351, 9.906, 22.55], [8.596, 2.069, 23.646], [3.324, 5.07, 20.255], [8.597, 7.318, 23.643], [1.423, 1.221, 20.008], [1.393, 5.118, 18.133], [10.324, 4.918, 20.463], [5.098, 2.071, 23.64], [5.097, 3.536, 22.251], [5.132, 1.337, 19.974], [6.892, 4.799, 20.297], [10.348, 8.471, 24.078], [7.099, 5.738, 12.386], [8.677, 1.029, 19.945], [6.846, 8.473, 24.065], [5.267, 6.07, 19.701], [5.098, 7.323, 23.635], [8.803, 10.209, 18.373], [6.846, 3.223, 24.074], [5.098, 3.075, 18.696], [1.594, 3.534, 22.25], [10.345, 6.029, 24.014], [8.604, 8.783, 22.253], [10.404, 8.804, 18.817], [10.343, 4.653, 22.543], [10.344, 3.221, 24.071], [6.772, 7.314, 20.258], [10.632, 7.867, 17.084], [8.611, 6.172, 19.995], [3.344, 4.654, 22.543], [10.205, 2.184, 20.229], [3.351, 8.472, 24.064], [3.41, 9.356, 18.616], [10.351, 0.78, 24.022], [10.366, 3.573, 17.545], [2.065, 7.813, 18.997], [3.345, 3.222, 24.07], [3.351, 9.905, 22.539], [8.603, 0.807, 22.065], [5.099, 6.058, 22.058], [1.418, 10.438, 18.319], [1.596, 2.069, 23.642], [3.352, 0.781, 24.007], [4.121, 4.156, 15.34], [4.807, 7.9, 18.852], [6.925, 10.179, 20.423], [7.107, 3.644, 18.392], [6.848, 4.654, 22.545], [8.594, 3.529, 22.25], [1.595, 7.32, 23.642], [8.672, 2.401, 17.849], [3.256, 2.262, 20.12], [8.595, 6.057, 22.061], [1.394, 6.084, 19.975], [6.45, 5.717, 17.975], [3.271, 10.238, 20.396], [1.593, 0.811, 22.061], [5.171, 10.488, 18.5], [6.854, 9.906, 22.54], [6.733, 8.856, 18.882], [1.824, 0.597, 16.293], [0.316, 9.79, 15.156], [3.157, 1.73, 16.862], [8.547, 7.743, 18.687], [3.662, 5.082, 13.327], [1.835, 5.702, 14.532], [8.321, 3.319, 12.966], [6.733, 6.223, 15.263], [8.58, 6.78, 16.54], [8.896, 4.93, 18.278], [4.288, 6.776, 15.334], [1.392, 2.705, 18.515], [4.849, 1.943, 14.869], [6.426, 3.627, 16.438], [10.816, 1.778, 16.379], [8.582, 0.422, 16.128], [5.398, 5.318, 16.26], [7.015, 2.177, 19.898], [2.271, 6.926, 16.591], [10.41, 10.147, 20.449], [6.491, 0.538, 15.274], [5.926, 8.665, 14.869]]}, "run_times": ["melt and quench of 2 cells with the learned potential PET-MAD, 64 runs (166 atoms): 2,450 to 6,468 s each on 4 vCPUs (AMD EPYC, Intel Xeon).", "r²SCAN relaxation, 128 runs (166 atoms): 124 to 1,191 s each on 16 vCPUs (AMD EPYC, Intel Xeon).", "HSE06 single point, 4 runs (166 atoms): 526 to 824 s each on 16 vCPUs (AMD EPYC, Intel Xeon)."]}